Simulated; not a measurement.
{"formula": "La4GeSiSe2", "space_group": "Imma", "property": "band gap", "method": {"name": "HSE06, without phonons or spin–orbit coupling", "program": "dft", "known_error": "In our tests HSE06 closed several narrow gaps, of up to 0.3 eV, and an optical one of 0.75 eV. A zero can also be false where the real crystal has a lower symmetry."}, "notes": ["The calculation keeps the crystal's symmetry, so it could miss a gap that needs orbitals or charges to order, or atoms to pair."], "caution": "The crystal's structure or ground state is in some doubt; see the notes after the results.", "structure": {"cell": {"a": 8.75, "b": 8.76, "c": 12.385}, "sites": [["La", "8h", 0, 0.007, 0.2469], ["La", "8i", 0.2436, 0.25, 0.0037], ["Ge", "4a", 0, 0, 0], ["Si", "4c", 0.25, 0.25, 0.25], ["Se", "4b", 0, 0, 0.5], ["Se", "4d", 0.25, 0.25, 0.75]], "relaxed_in": "r²SCAN+rVV10", "starting_structure": "a calculated one from the Alexandria database"}, "values": {"band_gap_eV": 0.0}, "ground_state": {"method": "r²SCAN+rVV10", "program": "dft", "energy_above_hull_meV_per_atom": 43, "band_gap_eV": 0.0, "magnetic_order": "none"}, "notes_on_the_results": {"notes": ["The valence and conduction bands overlap, by at least 0.11 eV.", "The remaining notes are on the crystal's structure and ground state.", "The ground state's bands, in r²SCAN+rVV10, touch or overlap only slightly, and that functional can close a real gap."]}, "run_times": {"this_property": ["HSE06 single point with band energies (16 atoms, 3×3×3 k-mesh, bands at 8 k-points): 36 s on 16 vCPUs (AMD EPYC)."]}}